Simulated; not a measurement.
{"formula": "CaTa2O6", "space_group": "Pnma", "property": "relaxed structure and ground state", "method": {"name": "revPBE", "program": "dft", "in_general": "The crystal is relaxed with density functional theory in a plane-wave PAW code, using revPBE, a GGA functional, with spin. DFT starts from a learned potential's guess (PET-MAD or PET-OMat) where that lies near the starting structure, and from the starting structure too where the guess goes far. A few collinear magnetic orders are tried wherever a moment survives, and the relaxation keeps the starting symmetry unless such an order lowers it. All this is at 0 K, for perfectly ordered crystals, without zero-point energy, spin–orbit coupling, a Hubbard U or long-range dispersion forces."}, "structure": {"cell": {"a": 11.275, "b": 7.615, "c": 5.468}, "sites": [["Ca", "4c", 0.0396, 0.25, 0.0433], ["Ta", "8d", 0.1411, 0.5057, 0.5331], ["O", "4c", 0.1434, 0.25, 0.4505], ["O", "4c", 0.3772, 0.25, 0.1552], ["O", "8d", 0.0236, 0.539, 0.2713], ["O", "8d", 0.2148, 0.0576, 0.8627]], "relaxed_in": "revPBE", "starting_structure": "a measured one from the Crystallography Open Database", "before_relaxation": {"space_group": "Pnma", "cell": {"a": 11.068, "b": 7.505, "c": 5.378}, "sites": [["Ca", "4c", 0.042, 0.25, 0.04], ["Ta", "8d", 0.1412, 0.5056, 0.5376], ["O", "4c", 0.146, 0.25, 0.467], ["O", "4c", 0.378, 0.25, 0.162], ["O", "8d", 0.024, 0.535, 0.275], ["O", "8d", 0.213, 0.049, 0.883]]}}, "values": {"volume_Å3_per_atom": 13.04, "density_g_per_cm3": 7.05, "formation_energy_eV_per_atom": -2.858, "band_gap_eV": 3.54, "least_direct_gap_eV": 3.54, "magnetic_order": "none"}, "measured": ["Measured at an unlisted temperature: a = 11.068 Å, b = 7.505 Å and c = 5.378 Å (Acta Chemica Scandinavica, 1963; COD 9012587). The relaxed volume is 5.1% larger. In the measured cell, the relaxed fractional coordinates put every atom within 0.13 Å of its measured place."], "notes_on_the_results": {"notes": ["Relaxed CaTa₂O₆: space group Pnma, 36 atoms in the primitive cell, 13.04 Å³ per atom, 7.05 g/cm³", "Neighbours: Ca has 8 O at 2.46 to 2.65 Å. Ta has 6 O at 1.91 to 2.17 Å [TaO₆ octahedron, uneven bonds, angles 79 to 101°]. O1 has 2 Ta at 2.00 Å (154° apart) and 1 Ca at 2.52 Å. O2 has 2 Ta at 1.99 Å (139° apart) and 1 Ca at 2.46 Å. O3 has 2 Ta at 1.97 and 2.17 Å (101° apart) and 2 Ca at 2.46 and 2.54 Å. O4 has 2 Ta at 1.91 and 2.04 Å (137° apart) and 1 Ca at 2.65 Å. The shortest Ta–Ta distance is 3.20 Å, Ca–Ta 3.50 Å and Ca–Ca 3.94 Å.", "Formation energy: −2.858 eV per atom, from fcc Ca (space group Fm-3m), bcc Ta (space group Im-3m) and O₂ molecules.", "Magnetism: no moments survive from a start with parallel spins.", "Band gap (revPBE): 3.54 eV, direct, at Γ. The valence bands are as high at a point near k = (0, 0.25, 0), to within 0.01 eV. Here k is in the reciprocal axes of the conventional cell."]}, "run_times": {"this_calculation": ["The learned potential PET-MAD, first guess at the structure, which DFT may not use (36 atoms): 13 s on 4 vCPUs (AMD EPYC).", "revPBE single point (36 atoms, 24 k-points, spin-polarised): 31 s on 4 vCPUs (AMD EPYC).", "revPBE single point (36 atoms, 96 k-points): 7 s on 16 vCPUs (AMD EPYC).", "revPBE relaxation (36 atoms, 24 k-points, 9 steps): 39 s on 16 vCPUs (Intel Xeon).", "revPBE single point with band energies (36 atoms, 24 k-points, bands at 57 k-points): 14 s on 16 vCPUs (AMD EPYC).", "revPBE single point with band energies (36 atoms, 24 k-points, bands at 11 k-points): 16 s on 4 vCPUs (AMD EPYC).", "Together these used 20 vCPU-minutes."]}}